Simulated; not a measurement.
{"formula": "V2C", "space_group": "P-3m1", "property": "electric field gradients and quadrupole couplings", "method": {"name": "r²SCAN", "program": "dft", "known_error": "In our tests on 74 crystals, 83 quadrupole couplings of various elements lay typically 10% from the measured ones, and within 25% four times in five, though small ones can be far off."}, "notes": ["The gradients are for atoms at rest. Vzz is the tensor's principal value of largest size. A coupling is the size of eQVzz/h, for the isotope's tabulated quadrupole moment Q (Stone, IAEA, INDC(NDS)-0833, 2021).", "The remaining notes are on the crystal's structure and ground state.", "A real form can lie above another if it is made at high pressure or temperature. DFT can also misrank two forms, as r²SCAN puts rutile above anatase, and hcp Co above bcc."], "caution": "Some of these results are doubtful; see the notes after them.", "values": {"sites": {"V": {"Vzz_1e21_V_per_m2": -1.46, "asymmetry": 0.0, "Vzz_axis": "along c", "isotope": "51V", "quadrupole_coupling_size_MHz": 1.84, "highest_NQR_line_MHz": 0.395}, "C": {"Vzz_1e21_V_per_m2": 0.02}}}, "structure": {"cell": {"a": 2.877, "c": 4.502}, "sites": [["V", "2d", "1/3", "2/3", 0.2543], ["C", "1a", 0, 0, 0]], "relaxed_in": "r²SCAN", "starting_structure": "a calculated one from the Materials Project"}, "ground_state": {"method": "r²SCAN", "program": "dft", "energy_above_hull_meV_per_atom": 12, "magnetic_order": "none"}, "notes_on_the_results": {"notes": ["By Löwdin's projections, V's d orbitals hold 3.85 electrons, and dxy + dx²−y² − (dxz + dyz)/2 − dz² is −0.06, with z along the axis of Vzz. These counts move charge from anions to cations, so they compare only between sites with like neighbours, and to about 0.03 electron. A positive imbalance makes Vzz more positive, but uneven p orbitals, which aren't counted, often outweigh it.", "At C, a coarser mesh of k-points may change the gradient by up to a quarter, or by 0.04 × 10²¹ V/m² where it is small.", "At C the asymmetry comes out as 0.00. Only Vzz is given as a value, and it shows only that the gradient is near zero, since in a metal so small a one may be mostly the k-mesh's noise.", "The remaining notes are on the crystal's structure and ground state.", "The crystal lies 12 meV per atom above another structure of this formula, one built by analogy with a form of Nb₂C, in space group Pnma."]}, "run_times": {"this_property": ["r²SCAN single point with electric field gradients (3 atoms, 38,025 k-points): 14 s on 16 vCPUs (AMD EPYC).", "r²SCAN single point with electric field gradients (3 atoms, 14,112 k-points): 19 s on 4 vCPUs (Intel Xeon).", "r²SCAN single point (3 atoms, 7,935 k-points): 7 s on 4 vCPUs (AMD EPYC).", "Together these used 5.5 vCPU-minutes."]}}